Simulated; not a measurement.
{"formula": "Hf3Mn2In", "space_group": "P4/mmm", "property": "plasma frequency and Fermi velocity", "method": {"name": "r²SCAN", "program": "The DFT code and BoltzTraP2 26.3.1", "known_error": "In our tests on 28 metals, its plasma frequencies missed the measured ones by 13% in the median and were mostly too high, most of all in the magnets Fe and FeSn, at 1.7 and 2.6 times the measured."}, "notes": ["BoltzTraP2 interpolated the bands from 198 irreducible k-points. The sums over the Fermi surface are at 300 K, without spin–orbit coupling. The plasma frequency is Drude's, unscreened. All electrons are taken to have one mean free path λ, which isn't calculated. Correlations that make electrons heavier are left out."], "structure": {"cell": {"a": 3.226, "c": 10.176}, "sites": [["Hf", "1a", 0, 0, 0], ["Hf", "2g", 0, 0, 0.2971], ["Mn", "2h", 0.5, 0.5, 0.1616], ["In", "1d", 0.5, 0.5, 0.5]], "relaxed_in": "r²SCAN", "starting_structure": "a calculated one from the Alexandria database"}, "values": {"plasma_frequency_eV": 2.85, "rms_fermi_velocity_1e5_m_per_s": 4.07, "resistivity_times_mean_free_path_1e-16_ohm_m2": 27.5, "lowest_plasma_frequency_eV": 1.68, "highest_plasma_frequency_eV": 3.28, "resistivity_times_mean_free_path_along_best_axis_1e-16_ohm_m2": 20.5, "resistivity_times_mean_free_path_along_worst_axis_1e-16_ohm_m2": 86.2}, "ground_state": {"method": "r²SCAN", "program": "dft", "energy_above_hull_meV_per_atom": 107, "magnetic_order": "none"}, "notes_on_the_results": {"notes": ["The plasma frequency is 3.28 eV in the ab plane and 1.68 along c, with a root mean square of 2.85. On their own k-mesh, these sums have 0.33 states per eV and atom at the Fermi level.", "The resistivity times λ is 20.5 × 10⁻¹⁶ Ω m² in the ab plane and 86.2 along c, with a harmonic mean of 27.5."]}, "run_times": {"this_property": ["r²SCAN single point with band energies, 3 runs (6 atoms, 432 k-points): from 13 s (bands at 84 k-points) to 24 s (bands at 320 k-points) on 4 vCPUs (AMD EPYC), summing to 55 s.", "BoltzTraP2, band interpolation and Boltzmann transport, 2 runs (6 atoms, 8 bands): 4 s (84 irreducible k-points) and 4 s (198 irreducible k-points) on 4 vCPUs (AMD EPYC).", "Together these used 4.2 vCPU-minutes."]}}